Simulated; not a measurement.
{"formula": "BiCdO2Cl", "space_group": "P2_1/m", "property": "an insulator's gap by self-consistent GW, with excitons in the screening", "method": {"name": "QSGW with the vertex, starting from the crystal as relaxed in r²SCAN+rVV10", "program": "VASP 6.6.1; our DFT code", "as_run": ["QSGW with the vertex, by VASP on top of our DFT code's G₀W₀, on the structure that r²SCAN+rVV10 relaxed in our DFT code, without spin–orbit coupling or phonons. Starting from HSE06, the levels and orbitals are iterated in both G and the screening, first plainly and then with the attraction between electrons and holes in the screening."], "by_quantity": ["band gap, least direct gap: QSGW with the vertex"], "in_general": "Quasiparticle self-consistent GW, with a vertex that adds the attraction between electrons and holes to its screening, and so removes most of plain QSGW's excess. A like method missed measured gaps by 0.3 eV on average over 101 crystals (Großmann and colleagues, 2025). Spin–orbit coupling and phonons, which both narrow gaps, are left out. Our DFT code calculates the first step and VASP the further cycles. Our own scripts extrapolate the first step in plane waves and k-points, add the cycles' change, corrected for their coarse mesh, and interpolate onto denser bands.", "caveats": ["The vertex's step is from 12 k-points, with 36 filled bands and 23 empty ones. The numerical error is about ±0.29 eV, its largest part from the vertex's bands and cycles."]}, "notes": ["QSGW with the vertex, by VASP on top of our DFT code's G₀W₀, on the structure that r²SCAN+rVV10 relaxed in our DFT code, without spin–orbit coupling or phonons. Starting from HSE06, the levels and orbitals are iterated in both G and the screening, first plainly and then with the attraction between electrons and holes in the screening.", "The attraction between electrons and holes makes the electrons screen more strongly, and that is what narrows the gap."], "structure": {"cell": {"a": 6.035, "b": 4.132, "c": 7.586, "beta": 101.66}, "sites": [["Bi", "2e", 0.193, 0.25, 0.406], ["Cd", "2e", 0.1616, 0.25, 0.9083], ["O", "2e", 0.956, 0.25, 0.5921], ["O", "2e", 0.9876, 0.25, 0.1467], ["Cl", "2e", 0.5448, 0.25, 0.8171]], "relaxed_in": "r²SCAN+rVV10", "starting_structure": "a measured one from the Crystallography Open Database"}, "values": {"band_gap_by_QSGW_with_the_vertex_in_eV": 5.18, "least_direct_gap_by_QSGW_with_the_vertex_in_eV": 5.27}, "notes_on_the_results": {"notes": ["Band gap by QSGW with the vertex: 5.18 eV, indirect, from a point near k = (0.15, 0, 0.25) to the zone-boundary point k = (0, 0, 0.5). At their nearest, the two edges' k-points lie 0.24 Å⁻¹ apart. The least direct gap is 5.27 eV, at the zone-boundary point k = (0, 0, 0.5). Here k is in the reciprocal axes of the conventional cell.", "Between the two edge states HSE06 gives a gap of 4.15 eV, one step of GW from it gives 4.95, QSGW gives 5.56 and QSGW with the vertex gives 5.18.", "Spin–orbit coupling narrows r²SCAN's gap by 0.10 eV, which isn't included."], "on_the_method": {"uncertainty_of_the_calculation": {"band gap": "0.29 eV"}}}, "run_times": {"this_calculation": ["Our DFT code, G₀W₀@HSE06 quasiparticle energies with their ground state (10 atoms, 16 k-points, 475 bands, 100 eV screening cutoff): 99 s on 4 vCPUs (Intel Xeon).", "Our DFT code, G₀W₀@HSE06 quasiparticle energies with their ground state (10 atoms, 24 k-points, 475 bands, 100 eV screening cutoff): 34 s on 16 vCPUs (Intel Xeon).", "Our DFT code, G₀W₀@r²SCAN quasiparticle energies with their ground state, 3 runs (10 atoms, 4 k-points): from 9 s (475 bands, 100 eV screening cutoff) to 36 s (954 bands, 165 eV screening cutoff) on 4 vCPUs, summing to 62 s.", "Our DFT code, G₀W₀@r²SCAN quasiparticle energies with their ground state (10 atoms, 4 k-points, 1,826 bands, 260 eV screening cutoff): 29 s on 16 vCPUs (AMD EPYC).", "Our DFT code, r²SCAN+rVV10 single point with band energies, 2 runs (10 atoms, 48 k-points): 8 s (bands at 10 k-points) and 10 s (bands at 4 k-points) on 4 vCPUs (Intel Xeon).", "Our DFT code, r²SCAN single point, 2 runs (10 atoms): 11 s (48 k-points) and 17 s (200 k-points) on 4 vCPUs.", "Our DFT code, r²SCAN single point with band energies (10 atoms, 48 k-points, bands at 121 k-points): 5 s on 16 vCPUs (AMD EPYC).", "Our DFT code, r²SCAN single point with band energies, 2 runs (10 atoms, 48 k-points): 6 s (bands at 1 k-point) and 9 s (bands at 41 k-points) on 4 vCPUs (Intel Xeon).", "Our DFT code, r²SCAN+SOC single point with band energies (10 atoms, 48 k-points, with a search for the band edges over many further k-points): 8 s on 16 vCPUs (AMD EPYC)."]}}